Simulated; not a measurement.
{"material": "Cd(0001) on Ni₂B(101) (CuAl₂ structure)", "family": "metal films on borides", "design": {"metal": "Cd(0001)", "substrate": "Ni2B(101)"}, "interface": "Cd(0001) on Ni₂B(101) (CuAl₂ structure)", "metal_structure": "hcp", "model": "A clean film on a clean face, at 0 K. It is strained to a common cell with at least six of its atoms to a layer, and never to a smaller one or a multiple of that, even where the two lattices match, so it usually meets the face at many different sites. The work of adhesion is the work to part them, or twice the metal's surface energy if that is less. The contact angle follows from it by the Young–Dupré equation.", "method": "r²SCAN+rVV10 with PAW at 450 eV, in the DFT code. The learned potential PET-MAD searched for the face's reconstruction and the film's placing, and DFT relaxed the lowest that it found, with the ceramic's lower half held and the film's outer layers rigid. There is no dipole correction. Each material's crystal and surface energy, and an insulator's band edges, were calculated once beforehand, and aren't among this design's timed runs.", "check_against_measurements": {"summary": "The work of adhesion was compared with published wetting, mostly read at second hand (Samsonov 1973, Passerone 2006 and 2007, and others). Nearly all is of liquid drops, whose works were divided by 0.78, the median ratio of the liquids' measured tensions to the calculated surface energies. On 18 pairs, changes were 1.21 J/m² off, against 1.36 for predicting none. All 18 were calculated to wet fully, though 13 were measured at over 90°, perhaps on oxidised faces. Each value is then twice the metal's surface energy, whatever the substrate. With one disputed pair, Cu on TiB₂, the method is no better than predicting no change. The height is unchecked. Those pairs are all on TiB₂, ZrB₂ and HfB₂, so the other borides are unchecked, as are films of Sb, Bi and compounds.", "properties": {"work of adhesion": {"bar": "missed, with an error in a change of 1.21 J/m² where at most 0.45 was allowed, and 55% of signs right where 80% were needed", "least_change_taken_as_resolved": "1.3 J/m²"}}}, "known_limit": "The work to part is the strained film's, while the metal's surface energy is the unstrained one. The contact angle, the cap on the work of adhesion and any interface energy therefore mix the two, and may be biased where the strain changes the film's area by over 5%, as it does in this cell. The size of that bias wasn't calculated.", "work_of_adhesion_J_per_m2": 0.92, "work_to_part_J_per_m2": 2.35, "work_to_part_before_sides_relax_J_per_m2": 2.68, "work_to_part_by_PET_MAD_J_per_m2": 1.96, "given_back_as_sides_relax_J_per_m2": {"film": 0.24, "ceramic": 0.09}, "contact_angle_degrees": 0, "metal_surface_energy_J_per_m2": 0.46, "ceramic_surface_energy_mean_of_both_faces_J_per_m2": 2.85, "first_layer_above_highest_ceramic_atom_angstrom": 1.99, "first_layer_to_nearest_ceramic_atom": {"Cd–Ni": {"least_angstrom": 2.52, "mean_angstrom": 2.66, "film_atoms": 11, "film_atoms_near_the_least": 11, "near_means_within_angstrom": 0.35}, "Cd–B": {"least_angstrom": 2.48, "mean_angstrom": 2.91, "film_atoms": 11, "film_atoms_near_the_least": 5, "near_means_within_angstrom": 0.35}}, "in_the_top_angstrom_of_a_cell_of_the_bare_face": "2 Ni and 1 B", "area_angstrom2": 79.5, "film_principal_strains": [-0.0098, -0.0434], "angle_as_laid_between_film_shortest_in_plane_bond_and_face_shortest_repeat_degrees": 21.9, "k_mesh": [5, 2, 1], "crystals": ["Ni₂B is indexed in I4/mcm, with a = 4.919 Å, c = 4.199 Å, as DFT relaxed it. It started from the Crystallography Open Database's entry 1511265, which PET-MAD relaxed first."], "structure_relaxed_by_PET_MAD": {"cell_angstrom": [[2.978, 3.915, 0.0], [-14.359, 7.831, 0.0], [0.0, 0.0, 30.425]], "elements": ["Ni", "Ni", "Ni", "Ni", "Ni", "B", "B", "B", "B", "B", "Ni", "Ni", "Ni", "Ni", "Ni", "Ni", "Ni", "Ni", "Ni", "Ni", "B", "B", "B", "B", "B", "Ni", "Ni", "Ni", "Ni", "Ni", "Ni", "Ni", "Ni", "Ni", "Ni", "B", "B", "B", "B", "B", "Ni", "Ni", "Ni", "Ni", "Ni", "Ni", "Ni", "Ni", "Ni", "Ni", "B", "B", "B", "B", "B", "Ni", "Ni", "Ni", "Ni", "Ni", "Ni", "Ni", "Ni", "Ni", "Ni", "B", "B", "B", "B", "B", "Ni", "Ni", "Ni", "Ni", "Ni", "Ni", "Ni", "Ni", "Ni", "Ni", "B", "B", "B", "B", "B", "Ni", "Ni", "Ni", "Ni", "Ni", "Cd", "Cd", "Cd", "Cd", "Cd", "Cd", "Cd", "Cd", "Cd", "Cd", "Cd", "Cd", "Cd", "Cd", "Cd", "Cd", "Cd", "Cd", "Cd", "Cd", "Cd", "Cd", "Cd", "Cd", "Cd", "Cd", "Cd", "Cd", "Cd", "Cd", "Cd", "Cd", "Cd", "Cd", "Cd", "Cd", "Cd", "Cd", "Cd", "Cd", "Cd", "Cd", "Cd", "Cd"], "positions_angstrom": [[-10.975, 7.312, 5.5], [-5.827, 3.397, 5.5], [-6.912, 7.312, 5.5], [2.299, 3.397, 5.5], [-1.764, 3.397, 5.5], [-10.037, 10.737, 5.764], [-4.889, 6.822, 5.764], [-8.952, 6.822, 5.764], [0.259, 2.906, 5.764], [-3.804, 2.906, 5.764], [-9.038, 8.863, 5.913], [-3.89, 4.948, 5.913], [-7.953, 4.948, 5.913], [-13.101, 8.863, 5.913], [0.173, 4.948, 5.913], [-9.996, 5.538, 6.981], [-1.871, 5.538, 6.981], [-5.934, 5.538, 6.981], [-11.082, 9.453, 6.981], [-0.786, 1.622, 6.981], [-11.115, 11.558, 7.244], [-5.967, 7.643, 7.244], [-10.03, 7.643, 7.244], [-0.819, 3.727, 7.244], [-4.882, 3.727, 7.244], [-12.065, 7.116, 7.56], [-3.939, 7.116, 7.56], [-8.002, 7.116, 7.56], [1.209, 3.201, 7.56], [-2.854, 3.201, 7.56], [-9.09, 8.955, 8.609], [-3.942, 5.039, 8.609], [-8.004, 5.039, 8.609], [-13.152, 8.955, 8.609], [0.121, 5.039, 8.609], [-7.053, 8.454, 8.866], [-1.905, 4.539, 8.866], [-5.968, 4.539, 8.866], [-11.116, 8.454, 8.866], [-0.82, 0.624, 8.866], [-10.088, 6.631, 9.126], [-4.941, 2.716, 9.126], [-6.026, 6.631, 9.126], [-11.174, 10.546, 9.126], [-0.878, 2.716, 9.126], [-12.143, 7.193, 10.214], [-4.014, 7.191, 10.225], [-8.082, 7.196, 10.217], [1.126, 3.296, 10.227], [-2.932, 3.28, 10.245], [-8.142, 9.281, 10.466], [-2.987, 5.361, 10.481], [-7.05, 5.358, 10.455], [-12.203, 9.281, 10.456], [-1.913, 1.457, 10.479], [-10.161, 8.781, 10.73], [-5.005, 4.867, 10.742], [-6.104, 8.798, 10.734], [0.122, 0.984, 10.737], [-0.951, 4.874, 10.749], [-10.199, 6.707, 11.796], [-5.042, 2.785, 11.806], [-6.123, 6.706, 11.76], [-11.255, 10.629, 11.738], [-1.008, 2.792, 11.836], [-9.249, 10.112, 12.138], [-4.103, 6.206, 12.153], [-8.174, 6.202, 12.125], [1.048, 2.292, 12.118], [-3.031, 2.279, 12.206], [-8.182, 8.313, 12.353], [-3.032, 4.398, 12.4], [-7.084, 4.417, 12.357], [-12.213, 8.321, 12.344], [1.015, 4.393, 12.388], [-10.192, 8.87, 13.547], [-5.073, 5.0, 13.565], [-6.164, 8.884, 13.505], [0.096, 1.045, 13.476], [-1.006, 4.948, 13.594], [-10.298, 10.95, 13.499], [-5.173, 7.053, 13.508], [-9.234, 7.007, 13.56], [-0.008, 3.076, 13.582], [-4.091, 3.095, 13.576], [-11.257, 6.594, 13.934], [-3.133, 6.641, 13.934], [-7.182, 6.548, 13.876], [-12.27, 10.417, 13.845], [-2.024, 2.625, 14.014], [-5.498, 6.6, 15.947], [-2.973, 7.743, 16.437], [-8.065, 8.435, 15.502], [-5.322, 9.488, 16.038], [-10.382, 10.2, 15.92], [-7.731, 11.272, 16.502], [-12.912, 12.165, 15.556], [-10.079, 13.057, 15.925], [-15.138, 13.72, 16.18], [-15.373, 10.881, 16.644], [-17.573, 12.484, 15.5], [-5.879, 8.23, 18.728], [-3.267, 9.355, 19.251], [-8.199, 9.983, 19.454], [-5.596, 11.153, 18.619], [-10.551, 11.74, 18.556], [-10.925, 8.97, 19.297], [-12.896, 13.531, 19.45], [-13.237, 10.717, 18.886], [-15.233, 15.43, 18.633], [-15.59, 12.554, 19.26], [-3.545, 6.468, 19.402], [-5.221, 6.664, 22.139], [-2.562, 7.732, 22.139], [-7.561, 8.444, 22.139], [-4.902, 9.511, 22.139], [-9.901, 10.223, 22.139], [-7.242, 11.291, 22.139], [-12.241, 12.003, 22.139], [-9.582, 13.071, 22.139], [-14.581, 13.782, 22.139], [-14.9, 10.935, 22.139], [-17.24, 12.715, 22.139], [-5.894, 8.206, 24.924], [-3.236, 9.274, 24.924], [-8.234, 9.986, 24.924], [-5.576, 11.054, 24.924], [-10.574, 11.766, 24.924], [-10.893, 8.918, 24.924], [-12.914, 13.545, 24.924], [-13.233, 10.698, 24.924], [-15.254, 15.325, 24.924], [-15.573, 12.477, 24.924], [-3.555, 6.426, 24.924]]}, "structure_relaxed_by_DFT": {"cell_angstrom": [[2.978, 3.915, 0.0], [-14.359, 7.831, 0.0], [0.0, 0.0, 30.425]], "elements": ["Ni", "Ni", "Ni", "Ni", "Ni", "B", "B", "B", "B", "B", "Ni", "Ni", "Ni", "Ni", "Ni", "Ni", "Ni", "Ni", "Ni", "Ni", "B", "B", "B", "B", "B", "Ni", "Ni", "Ni", "Ni", "Ni", "Ni", "Ni", "Ni", "Ni", "Ni", "B", "B", "B", "B", "B", "Ni", "Ni", "Ni", "Ni", "Ni", "Ni", "Ni", "Ni", "Ni", "Ni", "B", "B", "B", "B", "B", "Ni", "Ni", "Ni", "Ni", "Ni", "Ni", "Ni", "Ni", "Ni", "Ni", "B", "B", "B", "B", "B", "Ni", "Ni", "Ni", "Ni", "Ni", "Ni", "Ni", "Ni", "Ni", "Ni", "B", "B", "B", "B", "B", "Ni", "Ni", "Ni", "Ni", "Ni", "Cd", "Cd", "Cd", "Cd", "Cd", "Cd", "Cd", "Cd", "Cd", "Cd", "Cd", "Cd", "Cd", "Cd", "Cd", "Cd", "Cd", "Cd", "Cd", "Cd", "Cd", "Cd", "Cd", "Cd", "Cd", "Cd", "Cd", "Cd", "Cd", "Cd", "Cd", "Cd", "Cd", "Cd", "Cd", "Cd", "Cd", "Cd", "Cd", "Cd", "Cd", "Cd", "Cd", "Cd"], "positions_angstrom": [[-10.975, 7.312, 5.5], [-5.827, 3.397, 5.5], [-6.912, 7.312, 5.5], [2.299, 3.397, 5.5], [-1.764, 3.397, 5.5], [-10.037, 10.737, 5.764], [-4.889, 6.822, 5.764], [-8.952, 6.822, 5.764], [0.259, 2.906, 5.764], [-3.804, 2.906, 5.764], [-9.038, 8.863, 5.913], [-3.89, 4.948, 5.913], [-7.953, 4.948, 5.913], [-13.101, 8.863, 5.913], [0.173, 4.948, 5.913], [-9.996, 5.538, 6.981], [-1.871, 5.538, 6.981], [-5.934, 5.538, 6.981], [-11.082, 9.453, 6.981], [-0.786, 1.622, 6.981], [-11.115, 11.558, 7.244], [-5.967, 7.643, 7.244], [-10.03, 7.643, 7.244], [-0.819, 3.727, 7.244], [-4.882, 3.727, 7.244], [-12.065, 7.116, 7.56], [-3.939, 7.116, 7.56], [-8.002, 7.116, 7.56], [1.209, 3.201, 7.56], [-2.854, 3.201, 7.56], [-9.09, 8.955, 8.609], [-3.942, 5.039, 8.609], [-8.004, 5.039, 8.609], [-13.152, 8.955, 8.609], [0.121, 5.039, 8.609], [-7.053, 8.454, 8.866], [-1.905, 4.539, 8.866], [-5.968, 4.539, 8.866], [-11.116, 8.454, 8.866], [-0.82, 0.624, 8.866], [-10.088, 6.631, 9.126], [-4.941, 2.716, 9.126], [-6.026, 6.631, 9.126], [-11.174, 10.546, 9.126], [-0.878, 2.716, 9.126], [-12.142, 7.189, 10.206], [-4.012, 7.187, 10.217], [-8.083, 7.196, 10.209], [1.125, 3.293, 10.219], [-2.932, 3.28, 10.24], [-8.135, 9.275, 10.46], [-2.98, 5.355, 10.472], [-7.047, 5.353, 10.442], [-12.198, 9.272, 10.442], [-1.906, 1.453, 10.471], [-10.153, 8.771, 10.724], [-4.998, 4.857, 10.738], [-6.098, 8.793, 10.729], [0.131, 0.971, 10.732], [-0.944, 4.871, 10.745], [-10.189, 6.699, 11.781], [-5.036, 2.777, 11.796], [-6.118, 6.699, 11.735], [-11.25, 10.616, 11.724], [-0.988, 2.786, 11.808], [-9.224, 10.092, 12.087], [-4.08, 6.19, 12.1], [-8.155, 6.188, 12.083], [1.072, 2.275, 12.071], [-3.004, 2.266, 12.154], [-8.164, 8.292, 12.34], [-3.012, 4.375, 12.39], [-7.073, 4.407, 12.333], [-12.201, 8.303, 12.324], [1.04, 4.379, 12.367], [-10.174, 8.852, 13.519], [-5.049, 4.99, 13.528], [-6.134, 8.864, 13.5], [0.133, 1.02, 13.466], [-0.976, 4.928, 13.565], [-10.277, 10.919, 13.454], [-5.154, 7.032, 13.454], [-9.209, 6.981, 13.536], [0.028, 3.049, 13.538], [-4.072, 3.063, 13.548], [-11.242, 6.568, 13.906], [-3.131, 6.644, 13.911], [-7.159, 6.518, 13.85], [-12.257, 10.386, 13.823], [-1.985, 2.589, 13.978], [-5.423, 6.609, 15.88], [-2.891, 7.739, 16.347], [-8.008, 8.422, 15.468], [-5.256, 9.472, 16.038], [-10.331, 10.248, 15.862], [-7.673, 11.31, 16.373], [-12.858, 12.157, 15.517], [-10.049, 13.095, 15.962], [-15.073, 13.699, 16.157], [-15.327, 10.889, 16.603], [-17.502, 12.446, 15.408], [-5.918, 8.243, 18.706], [-3.297, 9.347, 19.152], [-8.226, 9.978, 19.314], [-5.624, 11.151, 18.5], [-10.576, 11.735, 18.515], [-10.933, 8.946, 19.162], [-12.927, 13.521, 19.305], [-13.25, 10.696, 18.9], [-15.267, 15.41, 18.57], [-15.626, 12.549, 19.154], [-3.588, 6.469, 19.246], [-5.243, 6.681, 21.918], [-2.584, 7.748, 21.918], [-7.583, 8.46, 21.918], [-4.924, 9.528, 21.918], [-9.923, 10.24, 21.918], [-7.264, 11.308, 21.918], [-12.263, 12.02, 21.918], [-9.604, 13.088, 21.918], [-14.603, 13.799, 21.918], [-14.922, 10.952, 21.918], [-17.262, 12.732, 21.918], [-5.916, 8.223, 24.704], [-3.258, 9.291, 24.704], [-8.256, 10.003, 24.704], [-5.598, 11.07, 24.704], [-10.596, 11.782, 24.704], [-10.915, 8.935, 24.704], [-12.936, 13.562, 24.704], [-13.255, 10.714, 24.704], [-15.276, 15.342, 24.704], [-15.595, 12.494, 24.704], [-3.577, 6.443, 24.704]]}, "work_of_adhesion_is_capped": "The calculated work to part is larger than the metal's own work of cohesion, so the work of adhesion is the latter. The work to part is the interface's, and a margin of under about 0.1 J/m² doesn't settle which would break first.", "run_times": ["search of a film's placings with PET-MAD (134 atoms): 108 s on 16 vCPUs (AMD EPYC).", "r²SCAN+rVV10 relaxation of a slab, 5 runs (44 to 134 atoms): 142 to 538 s each on 16 vCPUs (Intel Xeon)."]}